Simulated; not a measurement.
{"formula": "Fe2Ti2O7", "space_group": "C2/m", "property": "electronic permittivity and Born charges", "method": {"name": "HSE06 perturbation theory, with the ions held, on the structure from r²SCAN+U (U = 2.5 eV on Fe and 1.4 eV on Ti), in its magnetic order", "program": "dft", "known_error": "In our tests of HSE06 on 15 magnetic insulators, beside four in which it gave no value or didn't finish, the electronic permittivity was typically 6% from the measured one, and no crystal's mean error was much over 10%, except in two compounds of Eu, whose values were 20 and 51% too high."}, "notes": ["The indices and the reflectance, at normal incidence, hold well below the gap and above the vibrations, and the polarisability is by Clausius and Mossotti's relation. A single permittivity is a mean over directions, and the single index and the reflectance follow from the mean electronic permittivity. The principal indices are listed lowest first, and the birefringence is their spread.", "Tensors have x along a and y in the plane of a and b, and a Born tensor is that of the atom at its site's listed position, with a row for each direction of the field. An element's sites are numbered in the structure's order.", "The structure's stability wasn't tested in HSE06.", "The remaining notes are on the crystal's structure and ground state.", "In our tests on oxides, the gap in r²SCAN with a U missed measured ones by 0.5 eV on average, and was about as often too wide as too narrow.", "r²SCAN+U can choose the wrong magnetic order, or give one to a crystal that really has none."], "values": {"electronic_permittivity": 4.75, "refractive_index": 2.18, "principal_refractive_indices": [2.124, 2.159, 2.254], "birefringence": 0.13, "reflectance_below_the_gap": 0.138, "electronic_polarisability_Å3_per_formula_unit": 17.9, "electronic_permittivity_tensor": [[5.05, 0, -0.13], [0, 4.66, 0], [-0.13, 0, 4.54]], "born_charges_e": [{"site": "Fe", "mean": 3.9, "tensor": [[4.08, 0, 0.05], [0, 3.95, 0], [0.17, 0, 3.66]]}, {"site": "Ti", "mean": 5.13, "tensor": [[5.71, 0, -0.5], [0, 4.67, 0], [-0.69, 0, 4.99]]}, {"site": "O1", "mean": -2.92, "tensor": [[-6.09, 0, 1.69], [0, -0.94, 0], [2.22, 0, -1.72]]}, {"site": "O2", "mean": -2.63, "tensor": [[-2.35, 0, -0.78], [0, -2.04, 0], [-0.58, 0, -3.48]]}, {"site": "O3", "mean": -2.47, "tensor": [[-2.2, 0.25, 0.19], [0.4, -3.06, 1.59], [0, 1.54, -2.16]]}]}, "structure": {"cell": {"a": 6.25, "b": 8.59, "c": 5.131, "beta": 100.99}, "sites": [["Fe", "4g", 0, 0.3132, 0], ["Ti", "4i", 0.2545, 0, 0.3928], ["O", "2c", 0, 0, 0.5], ["O", "4i", 0.4364, 0, 0.7383], ["O", "8j", 0.2259, 0.1796, 0.1964]], "relaxed_in": "r²SCAN+U (U = 2.5 eV on Fe and 1.4 eV on Ti)", "starting_structure": "a calculated one from the Alexandria database"}, "ground_state": {"method": "r²SCAN+U", "program": "dft", "energy_above_hull_meV_per_atom": 91, "magnetic_order": "antiferromagnetic"}, "run_times": {"this_property": ["HSE06 single point (11 atoms, 36 k-points, spin-polarised): 21 s on 16 vCPUs (Intel Xeon).", "HSE06 DFPT permittivity and Born charges with their ground state (11 atoms, 36 k-points, further k-points of its own for the field's response, spin-polarised): 5.1 min on 16 vCPUs (Intel Xeon).", "Together these used 87 vCPU-minutes."]}}